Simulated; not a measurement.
{"formula": "KGd(CO3)2", "space_group": "C2/c", "property": "phonon spectrum", "method": {"name": "harmonic phonons by finite displacements in r²SCAN", "program": "The DFT code for the forces and phonopy 4.13 for the dynamical matrices, with our own scripts for the force constants, their interpolation and the sums", "known_error": "In our tests of r²SCAN on magnetic insulators, mostly with a U, the highest optical frequency at Γ, without any longitudinal shift, was typically 1% from the measured one and at worst 35% (17 crystals), and the entropy, which lacks the spins' part, up to 22% too low (4). Those tests had phonopy's usual interpolation, and not this one, which hasn't been tested against measurement. It's least sure for the softest sound waves, which it can make too stiff or too soft, and so for the displacements, above all in layers, chains or molecules."}, "notes": ["The force constants are from frozen waves at 6 distinct wavevectors, on a superlattice that is at least 12 Å across.", "The LO–TO splitting is from Born charges and ε∞ found by perturbation theory with PBEsol, on the crystal as relaxed in PBEsol, so the longitudinal modes and the highest frequency are less sure than the rest.", "The optical frequencies at Γ are without the shift of the longitudinal modes.", "The sums over the modes are given whether or not the crystal survives to each temperature, and leave out anharmonicity, thermal expansion and the spins' part.", "An instability between the calculated wavevectors could be missed, as could a weak one to a uniform strain.", "The Debye temperature is that of a Debye spectrum with the same mean frequency, and can lie far from the usual one, which rests on the sound waves.", "Wavevectors q are in the reciprocal axes of the conventional cell. After ≡ comes the shortest equivalent one.", "The remaining notes are on the crystal's structure and ground state.", "The gap in r²SCAN is typically 20 to 30% too narrow, by our tests.", "r²SCAN can choose the wrong magnetic order, or give one to a crystal that really has none."], "caution": "The crystal's structure or ground state is in some doubt; see the notes after the results.", "values": {"has_imaginary_modes": false, "highest_frequency_cm-1": 1643, "optical_frequencies_at_gamma_cm-1": [71, 72, 81, 86, 103, 109, 111, 112, 122, 123, 124, 135, 137, 146, 147, 151, 158, 169, 170, 181, 185, 200, 208, 211, 219, 223, 239, 246, 254, 273, 276, 335, 336, 661, 667, 668, 673, 737, 740, 746, 756, 845, 847, 847, 850, 1101, 1101, 1102, 1110, 1353, 1401, 1409, 1415, 1509, 1518, 1518, 1521], "highest_longitudinal_frequency_at_gamma_cm-1": 1643, "frequencies_at_zone_boundary_cm-1": {"q = (1/2, 1/2, 0)": [32, 56, 64, 69, 80, 83, 103, 104, 108, 119, 122, 130, 134, 134, 137, 140, 143, 146, 155, 161, 175, 178, 187, 192, 203, 213, 221, 225, 227, 238, 261, 262, 284, 293, 335, 347, 664, 666, 667, 671, 733, 738, 742, 749, 845, 848, 848, 849, 1102, 1104, 1106, 1106, 1385, 1397, 1406, 1410, 1515, 1518, 1545, 1608], "q = (0, 0, 1/2)": [44, 44, 55, 55, 82, 82, 87, 87, 105, 105, 117, 117, 126, 126, 132, 132, 148, 148, 148, 148, 171, 171, 188, 188, 208, 208, 219, 219, 244, 244, 256, 256, 294, 294, 328, 328, 663, 663, 672, 672, 739, 739, 752, 752, 846, 846, 849, 849, 1103, 1103, 1106, 1106, 1395, 1395, 1431, 1431, 1508, 1508, 1526, 1526], "q = (1/2, 1/2, 1/2)": [52, 55, 64, 66, 87, 87, 101, 102, 111, 114, 123, 124, 133, 138, 140, 142, 148, 148, 154, 159, 169, 174, 187, 193, 212, 212, 217, 226, 236, 240, 254, 272, 304, 312, 313, 322, 663, 666, 668, 672, 736, 736, 742, 748, 846, 848, 848, 851, 1100, 1102, 1106, 1108, 1374, 1379, 1409, 1424, 1505, 1525, 1560, 1570], "q = (1, 0, 0) ≡ (0, 1, 0)": [57, 59, 66, 77, 94, 96, 101, 105, 109, 114, 120, 128, 130, 142, 150, 150, 153, 157, 163, 173, 179, 181, 185, 203, 208, 210, 220, 228, 232, 236, 264, 273, 277, 291, 337, 355, 665, 665, 669, 670, 732, 735, 735, 741, 844, 847, 848, 851, 1102, 1104, 1105, 1107, 1376, 1386, 1396, 1427, 1492, 1502, 1576, 1639], "q = (1, 0, 1/2)": [68, 68, 83, 83, 87, 87, 95, 95, 113, 113, 122, 122, 142, 142, 148, 148, 161, 161, 165, 165, 178, 178, 193, 193, 214, 214, 218, 218, 233, 233, 264, 264, 314, 314, 328, 328, 666, 666, 669, 669, 735, 735, 737, 737, 846, 846, 850, 850, 1102, 1102, 1106, 1106, 1385, 1385, 1404, 1404, 1496, 1496, 1600, 1600]}, "dispersion_cm-1": {"(ζ, 0, 0)": {"ζ = 0": [0, 0, 0, 71, 72, 81, 86, 103, 109, 112, 114, 122, 123, 127, 135, 137, 146, 147, 151, 163, 170, 179, 181, 185, 200, 208, 211, 219, 234, 239, 246, 254, 276, 335, 336, 338, 661, 667, 668, 673, 737, 740, 746, 756, 846, 847, 847, 850, 1101, 1102, 1102, 1110, 1401, 1409, 1415, 1426, 1509, 1518, 1518, 1570], "ζ = 1/2*": [47, 59, 76, 81, 85, 88, 90, 105, 112, 115, 118, 125, 130, 132, 132, 137, 139, 149, 157, 166, 178, 180, 185, 191, 203, 214, 215, 224, 229, 240, 258, 261, 280, 303, 335, 349, 663, 665, 667, 673, 736, 737, 740, 747, 846, 847, 849, 849, 1102, 1102, 1105, 1107, 1388, 1396, 1409, 1427, 1498, 1506, 1556, 1602], "ζ = 1": [57, 59, 66, 77, 94, 96, 101, 105, 109, 114, 120, 128, 130, 142, 150, 150, 153, 157, 163, 173, 179, 181, 185, 203, 208, 210, 220, 228, 232, 236, 264, 273, 277, 291, 337, 355, 665, 665, 669, 670, 732, 735, 735, 741, 844, 847, 848, 851, 1102, 1104, 1105, 1107, 1376, 1386, 1396, 1427, 1492, 1502, 1576, 1639]}, "(0, ζ, 0)": {"ζ = 0": [0, 0, 0, 71, 72, 81, 86, 104, 109, 111, 112, 122, 124, 124, 135, 137, 146, 151, 152, 158, 169, 170, 185, 190, 199, 208, 211, 223, 233, 239, 246, 273, 276, 329, 336, 338, 661, 668, 668, 673, 737, 740, 746, 757, 845, 847, 849, 850, 1101, 1101, 1102, 1110, 1353, 1401, 1409, 1417, 1509, 1518, 1521, 1643], "ζ = 1/2*": [32, 62, 70, 75, 91, 92, 97, 101, 108, 110, 122, 124, 132, 135, 137, 142, 145, 150, 156, 162, 171, 178, 189, 192, 207, 207, 216, 226, 228, 237, 260, 267, 276, 310, 333, 349, 664, 666, 668, 671, 735, 737, 742, 748, 845, 847, 848, 850, 1100, 1102, 1104, 1110, 1363, 1392, 1405, 1422, 1509, 1510, 1545, 1641], "ζ = 1": [57, 59, 66, 77, 94, 96, 101, 105, 109, 114, 120, 128, 130, 142, 150, 150, 153, 157, 163, 173, 179, 181, 185, 203, 208, 210, 220, 228, 232, 236, 264, 273, 277, 291, 337, 355, 665, 665, 669, 670, 732, 735, 735, 741, 844, 847, 848, 851, 1102, 1104, 1105, 1107, 1376, 1386, 1396, 1427, 1492, 1502, 1576, 1639]}, "(0, 0, ζ)": {"ζ = 0": [0, 0, 0, 71, 72, 86, 86, 103, 109, 111, 112, 122, 123, 131, 135, 137, 146, 147, 151, 161, 170, 181, 182, 185, 202, 208, 211, 219, 234, 239, 246, 254, 276, 324, 335, 336, 661, 667, 668, 673, 737, 740, 746, 756, 847, 847, 848, 850, 1101, 1102, 1106, 1110, 1401, 1409, 1415, 1437, 1509, 1518, 1518, 1525], "ζ = 1/4*": [24, 31, 46, 67, 77, 81, 85, 101, 102, 111, 114, 116, 128, 128, 134, 136, 146, 148, 150, 156, 169, 176, 185, 185, 204, 209, 218, 219, 238, 242, 249, 257, 278, 314, 332, 332, 662, 664, 670, 672, 738, 740, 748, 755, 846, 848, 848, 850, 1101, 1104, 1105, 1108, 1397, 1402, 1422, 1436, 1508, 1512, 1524, 1526], "ζ = 1/2": [44, 44, 55, 55, 82, 82, 87, 87, 105, 105, 117, 117, 126, 126, 132, 132, 148, 148, 148, 148, 171, 171, 188, 188, 208, 208, 219, 219, 244, 244, 256, 256, 294, 294, 328, 328, 663, 663, 672, 672, 739, 739, 752, 752, 846, 846, 849, 849, 1103, 1103, 1106, 1106, 1395, 1395, 1431, 1431, 1508, 1508, 1526, 1526]}}, "density_of_states": {"bin_width_cm-1": 100, "percent_of_modes": [12, 28, 15, 5, 0, 0, 7, 7, 7, 0, 0, 7, 0, 3, 4, 5, 1]}, "mean_frequency_cm-1": 521, "mean_frequency_by_element_cm-1": {"K": 122, "Gd": 135, "C": 1009, "O": 490}, "debye_temperature_of_the_mean_frequency_K": 1000, "widest_gap_cm-1": 306, "branch_groups": [{"branches": 36, "range_cm-1": [0, 355], "kinetic_energy_percent": {"O": 60, "K": 17, "Gd": 17}}, {"branches": 4, "range_cm-1": [661, 674], "kinetic_energy_percent": {"O": 92}}, {"branches": 4, "range_cm-1": [732, 757], "kinetic_energy_percent": {"O": 91}}, {"branches": 4, "range_cm-1": [844, 853], "kinetic_energy_percent": {"C": 79, "O": 21}}, {"branches": 4, "range_cm-1": [1100, 1110], "kinetic_energy_percent": {"O": 98}}, {"branches": 4, "range_cm-1": [1353, 1471], "kinetic_energy_percent": {"C": 71, "O": 29}}, {"branches": 4, "range_cm-1": [1492, 1643], "kinetic_energy_percent": {"C": 72, "O": 28}}], "zero_point_energy_meV_per_atom": 97.0, "vibrational_free_energy_meV_per_atom": {"50 K": 97, "100 K": 94, "200 K": 83, "298 K": 65, "600 K": -23, "1000 K": -188}, "vibrational_entropy_J_per_K_mol_atoms": {"50 K": 2.1, "100 K": 6.8, "200 K": 14.9, "298 K": 20.9, "600 K": 33.9, "1000 K": 45.2}, "isochoric_heat_capacity_J_per_K_mol_atoms": {"50 K": 4.3, "100 K": 9.4, "200 K": 13.8, "298 K": 16.3, "600 K": 20.8, "1000 K": 23.1}, "isochoric_specific_heat_at_298_K_J_per_g_K": 0.514, "mean_on_site_force_constant_N_per_m": {"K": 38, "Gd": 224, "C": 897, "O": 389}, "rms_displacement_along_one_axis_at_298_K_Å": {"K": 0.134, "Gd": 0.08, "C": 0.099, "O": 0.13}, "rms_displacement_along_one_axis_at_0_K_Å": {"K": 0.063, "Gd": 0.033, "C": 0.054, "O": 0.068}, "rms_displacement_by_axis_at_298_K_Å": {"K": {"a": 0.123, "b": 0.129, "c": 0.152}, "Gd": {"a": 0.082, "b": 0.075, "c": 0.086}, "C": {"a": 0.098, "b": 0.095, "c": 0.105}, "O": {"a": 0.134, "b": 0.124, "c": 0.144}}}, "structure": {"cell": {"a": 8.458, "b": 9.683, "c": 6.962, "beta": 110.51}, "sites": [["K", "4e", 0, 0.1261, 0.25], ["Gd", "4e", 0, 0.5967, 0.25], ["C", "8f", 0.233, 0.3777, 0.2598], ["O", "8f", 0.0879, 0.3834, 0.1094], ["O", "8f", 0.173, 0.2277, 0.7151], ["O", "8f", 0.229, 0.0192, 0.6171]], "relaxed_in": "r²SCAN", "starting_structure": "a calculated one from the Materials Project"}, "ground_state": {"method": "r²SCAN", "program": "dft", "energy_above_hull_meV_per_atom": 0, "magnetic_order": "antiferromagnetic", "kind_of_order_is_decided_in_this_method": false}, "notes_on_the_results": {"notes": ["For the interpolation, each force constant, apart from the dipoles' part, which is summed by Ewald's method, is shared among its pair's periodic images, with weights that fall as the seventh power of their distance, and the shares are then adjusted to meet Born and Huang's conditions of rotational invariance and zero stress. That leaves the modes at the superlattice's own wavevectors as they were calculated.", "The zone's boundary is listed only where a wave doubles the cell. The softest mode there has 64% of its kinetic energy on Gd and 29% on O.", "The forces are those of its calculated antiferromagnetic order at 0 K.", "The dispersion's lines are in the reciprocal axes of the conventional cell, and run from Γ up to the wave that doubles the primitive cell. A point with * is interpolated, which is least sure for the lowest branches, and can make a real mode imaginary, or an imaginary one real. At ζ = 0 the longitudinal modes have their shift for that direction.", "The remaining notes are on the crystal's structure and ground state.", "The magnetic order is undecided, since the lowest states are too close to rank with confidence."]}, "run_times": {"this_property": ["r²SCAN single point, 139 runs (spin-polarised): from 14 s (20 atoms, 4×4×4 k-mesh) to 54 s (40 atoms, 32 k-points) on 16 vCPUs (AMD EPYC), summing to 84 min.", "PBEsol single point (20 atoms, 45 k-points, spin-polarised): 22 s on 4 vCPUs (AMD EPYC).", "PBEsol single point (20 atoms, 160 k-points, spin-polarised): 25 s on 16 vCPUs (AMD EPYC).", "PBEsol relaxation (20 atoms, 45 k-points, spin-polarised, 9 steps): 25 s on 16 vCPUs (AMD EPYC).", "PBEsol single point with band energies, 2 runs (20 atoms, 160 k-points, spin-polarised): 29 s (bands at 39 k-points) and 37 s (bands at 90 k-points) on 16 vCPUs (AMD EPYC).", "PBEsol DFPT permittivity and Born charges with their ground state (20 atoms, 45 k-points, further k-points of its own for the field's response, spin-polarised): 46 s on 16 vCPUs (AMD EPYC).", "phonopy, phonon spectrum and thermal properties from given force constants (20 atoms): 13 s on 4 vCPUs (Intel Xeon).", "phonopy, phonon spectrum and thermal properties from given force constants (20 atoms): 48 s on 1 vCPU (Intel Xeon).", "phonopy, phonon density of states from given force constants (20 atoms): 15 s on 1 vCPU (Intel Xeon).", "phonopy, phonon dispersion from given force constants (20 atoms): 1 s on 1 vCPU (Intel Xeon).", "Together these used 23 vCPU-hours."]}}